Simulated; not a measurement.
{"formula": "FeCrO3", "space_group": "R-3", "property": "band gap", "method": {"name": "HSE06, without phonons or spin–orbit coupling", "program": "dft", "known_error": "In our tests on 44 magnetic insulators of 3d metals, HSE06 missed the measured gap, mostly an edge of absorption, by 0.7 eV on average, and was usually too wide."}, "notes": ["The least direct gap is taken within one spin.", "HSE06's band edges were sought on its k-mesh, at points where the ground state's bands lie at or near their edges, and where its own levels pointed to a narrower gap. So a place that symmetry doesn't fix is usually taken from those bands, and is only rough.", "Excitations within a partly filled d shell can absorb light far below this gap.", "Coordinates of k are in the reciprocal axes of the conventional cell.", "The remaining notes are on the crystal's structure and ground state.", "r²SCAN+U can choose the wrong magnetic order, or give one to a crystal that really has none."], "values": {"band_gap_eV": 2.75, "gap_type": "indirect", "valence_top_at": "near k = (0.21, 0.3, 1.02)", "conduction_bottom_at": "near k = (0.59, −0.5, 0.51)", "least_direct_gap_eV": 2.82, "least_direct_gap_at": "near k = (0.07, 0.4, 1.31)", "sizes_of_the_largest_moments_within_atomic_spheres_μB": {"Fe": 3.96, "Cr": 2.39, "O": 0.19}}, "measured": ["Measured on CrFeO3 (alloy, R-3c): band gap 1.67 eV (diffuse reflectance at room temperature)."], "structure": {"cell": {"a": 5.028, "c": 13.619}, "sites": [["Fe", "6c", 0, 0, 0.1409], ["Cr", "6c", 0, 0, 0.3459], ["O", "18f", 0.0064, 0.3077, 0.2519]], "relaxed_in": "r²SCAN+U (U = 2.5 eV on Fe and 1 eV on Cr)", "starting_structure": "a calculated one from the Materials Project"}, "ground_state": {"method": "r²SCAN+U", "program": "dft", "energy_above_hull_meV_per_atom": 5, "band_gap_eV": 1.71, "magnetic_order": "ferrimagnetic"}, "notes_on_the_results": {"notes": ["At their nearest, the two edges' k-points lie 0.28 Å⁻¹ apart.", "Both edges belong to the minority spin."]}, "run_times": {"this_property": ["HSE06 single point with band energies (10 atoms, 4×4×4 k-mesh, bands at 4 k-points, spin-polarised): 36 s on 16 vCPUs (AMD EPYC)."]}}